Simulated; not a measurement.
{"formula": "Na5InS4", "space_group": "P2_1/m", "property": "large polarons", "method": {"name": "r²SCAN, by Fröhlich's model and Feynman's solution of it, from the band masses, the Born charges and the vibrations at Γ", "program": "dft", "known_error": "In our tests on six simple semiconductors and halides, the electrons' coupling lay within 20% of the value that follows from measurements in five (listed by Devreese, arXiv:cond-mat/0004497) and was half of it in CuCl (whose measured phonon we took from memory), and holes, edges of d or f bands and compounds of Pb, Bi or Po weren't tested."}, "notes": ["Spin–orbit coupling is left out. Where an edge is made of the levels of In, other than s levels, it can change that carrier's mass severalfold, and the other values change with the mass.", "Masses are in electron masses, at the polar phonons' energy from each band edge, and α is the Fröhlich coupling. The model leaves out short-range forces, which can trap a carrier whatever its α.", "The remaining notes are on the crystal's structure and ground state.", "The gap in r²SCAN is typically 20 to 30% too narrow, by our tests."], "values": {"electron_frohlich_coupling": 1.91, "electron_polaron_binding_meV": 59, "electron_polaron_mass_m_e": 0.45, "hole_frohlich_coupling": 3.55, "hole_polaron_binding_meV": 113, "hole_polaron_mass_m_e": null, "mean_longitudinal_polar_phonon_meV": 30}, "structure": {"cell": {"a": 6.77, "b": 8.768, "c": 7.821, "beta": 91.11}, "sites": [["Na", "2a", 0, 0, 0], ["Na", "2e", 0.0261, 0.25, 0.4726], ["Na", "2e", 0.331, 0.25, 0.8393], ["Na", "4f", 0.3436, 0.5202, 0.335], ["In", "2e", 0.6391, 0.25, 0.1765], ["S", "2e", 0.2714, 0.25, 0.1788], ["S", "2e", 0.7596, 0.25, 0.8798], ["S", "4f", 0.233, 0.5187, 0.6716]], "relaxed_in": "r²SCAN", "starting_structure": "a calculated one from the Materials Project"}, "ground_state": {"method": "r²SCAN", "program": "dft", "energy_above_hull_meV_per_atom": 0, "magnetic_order": "none"}, "notes_on_the_results": {"notes": ["ε∞ is 3.72 and ε₀ is 9.05, and 1/ε∞ − 1/ε₀, as a mean over directions, is 0.157. The longitudinal polar modes that screen most lie between 14 and 42 meV.", "Electrons, at Γ: the conductivity mass is 0.31, and α uses ⟨√m⟩² = 0.31. Summed over the polar modes, α is 1.91, and with a mean phonon of 30 meV the length √(ħ/2mω) is 20.2 Å. The polaron is bound by 58.9 meV, and its mass is 0.45.", "Holes, at Γ: the conductivity mass is 0.89, and α uses ⟨√m⟩² = 1.1. Summed over the polar modes, α is 3.55, and with a mean phonon of 30 meV the length √(ħ/2mω) is 10.6 Å. The polaron is bound by 113 meV, and its mass is 2.7. With the band's anisotropy, the coupling adds to the polaron's mass, to first order, as α = 5.11 would in a round band. By direction and band, the masses run from about 0.31 to 2.7 or more, so one mass stands for them only roughly. The band is no ellipsoid, and by a rough estimate its warping could change the polaron's mass by over a fifth. So the polaron's mass counts as no value.", "Each band within 0.12 eV of an edge is calculated out to 0.4 Å⁻¹ from it, and interpolated smoothly between the calculated directions. The conductivity mass is from the carriers' mean squared speed in those bands, by Boltzmann's weights. Their kT is set to two fifths of the phonons' energy, so that a parabolic band's current would be carried at that energy.", "For the coupling and the range of masses, a band is taken as a parabola in each direction, which understates α and the polaron's mass where it flattens further out. Where it doesn't reach the phonons' energy, the parabola is fitted where it comes nearest to that, and is rough. In the coupling, a split-off band counts by its Boltzmann factor at 300 K, or is left out if it's over 0.04 eV away and flat in some direction. A polaron's mass is the conductivity mass times the factor that Feynman's whole solution gives for the ellipsoid that best fits its band."]}, "run_times": {"this_property": ["r²SCAN DFPT Γ-point phonons, permittivity and Born charges with their ground state (20 atoms, 36 k-points, further k-points of its own for the field's response): 60 s on 16 vCPUs (AMD EPYC).", "r²SCAN single point with band energies (20 atoms, 24 k-points, bands at 105 k-points): 34 s on 4 vCPUs (Intel Xeon 6975P-C).", "Together these used 18 vCPU-minutes."]}}